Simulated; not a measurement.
{"formula": "Cs2TlSb", "space_group": "P2_1/m", "property": "effective masses", "method": {"name": "r²SCAN+rVV10 without spin–orbit coupling or phonons, as the bare bands' conductivity masses, averaged over each edge's carriers at 300 K", "program": "The DFT code and BoltzTraP2 26.3.1", "known_error": "In our tests against HSE06 with spin–orbit coupling, r²SCAN's mean masses were 8% off for the electrons of 12 semiconductors and 13% off for the holes of nine, which were mostly too light."}, "notes": ["A carrier's mass is the harmonic mean over directions.", "The distance to the next band is the least at one k-point, among the states within 0.1 eV of the edge.", "Spin–orbit coupling on its heavy atoms can change the masses markedly.", "Coordinates of k are in the reciprocal axes of the conventional cell.", "The remaining notes are on the crystal's structure and ground state.", "Without spin–orbit coupling, a narrow gap in r²SCAN+rVV10 of a compound of Sb, Te, Hg or Tl can be too wide as well as too narrow."], "caution": "The crystal's structure or ground state is in some doubt; see the notes after the results.", "structure": {"cell": {"a": 7.74, "b": 4.738, "c": 11.042, "beta": 108.98}, "sites": [["Cs", "2e", 0.2152, 0.25, 0.4244], ["Cs", "2e", 0.7325, 0.25, 0.926], ["Tl", "2e", 0.6488, 0.25, 0.2801], ["Sb", "2e", 0.1569, 0.25, 0.7815]], "relaxed_in": "r²SCAN+rVV10", "starting_structure": "a calculated one from the Alexandria database"}, "values": {"electron_mass_mₑ": 0.92, "electron_masses_by_direction_mₑ": {"along b": 0.67, "at 15° from [101]": 0.93, "at 6° from [10−1]": 1.5}, "electron_density_of_states_mass_mₑ": 1.4, "effective_density_of_conduction_states_at_300_K_per_cm3": 4.3e+19, "conduction_bottom_at": "near k = (0.28, 0, −0.17)", "distance_to_the_next_conduction_band_eV": 0.31, "hole_mass_mₑ": 1.3, "hole_masses_by_direction_mₑ": {"at 12° from [10−1]": 1.0, "along b": 1.3, "at 9° from [101]": 1.9}, "hole_density_of_states_mass_mₑ": 2.2, "effective_density_of_valence_states_at_300_K_per_cm3": 8.4e+19, "valence_top_at": "near k = (0.2, 0, −0.43)", "distance_to_the_next_valence_band_eV": 0.04}, "ground_state": {"method": "r²SCAN+rVV10", "program": "dft", "energy_above_hull_meV_per_atom": 23, "magnetic_order": "none"}, "notes_on_the_results": {"notes": ["The remaining notes are on the crystal's structure and ground state.", "The crystal lies 23 meV per atom above another structure of this formula, one built by analogy with a form of Cs₂PbSb, in space group Imm2."]}, "run_times": {"this_property": ["r²SCAN+rVV10 single point with band energies, 6 runs (8 atoms, 60 k-points): from 5 s (bands at 46 k-points) to 29 s (bands at 240 k-points) on 16 vCPUs, summing to 1.8 min.", "r²SCAN+rVV10 single point with band energies (8 atoms, 60 k-points, bands at 2 k-points): 14 s on 4 vCPUs (Intel Xeon).", "BoltzTraP2, band interpolation and Boltzmann transport (8 atoms, 5 bands, 548 irreducible k-points): 21 s on 4 vCPUs (Intel Xeon).", "Together these used 31 vCPU-minutes."]}}